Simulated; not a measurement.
{"formula": "La2Pd4Sn3Bi", "space_group": "P-4m2", "property": "plasma frequency and Fermi velocity", "method": {"name": "r²SCAN", "program": "The DFT code and BoltzTraP2 26.3.1", "known_error": "In our tests on 28 metals, its plasma frequencies missed the measured ones by 13% in the median and were mostly too high, most of all in the magnets Fe and FeSn, at 1.7 and 2.6 times the measured."}, "notes": ["BoltzTraP2 interpolated the bands from 594 irreducible k-points. The sums over the Fermi surface are at 300 K, without spin–orbit coupling. The plasma frequency is Drude's, unscreened. All electrons are taken to have one mean free path λ, which isn't calculated. Correlations that make electrons heavier are left out."], "structure": {"cell": {"a": 4.659, "c": 10.767}, "sites": [["La", "2g", 0, 0.5, 0.237], ["Pd", "1a", 0, 0, 0], ["Pd", "1b", 0.5, 0.5, 0], ["Pd", "2g", 0, 0.5, 0.6365], ["Sn", "1c", 0.5, 0.5, 0.5], ["Sn", "2g", 0, 0.5, 0.8785], ["Bi", "1d", 0, 0, 0.5]], "relaxed_in": "r²SCAN", "starting_structure": "a calculated one from the Alexandria database"}, "values": {"plasma_frequency_eV": 4.3, "rms_fermi_velocity_1e5_m_per_s": 5.46, "resistivity_times_mean_free_path_1e-16_ohm_m2": 15.2, "lowest_plasma_frequency_eV": 2.89, "highest_plasma_frequency_eV": 4.85, "resistivity_times_mean_free_path_along_best_axis_1e-16_ohm_m2": 12.3, "resistivity_times_mean_free_path_along_worst_axis_1e-16_ohm_m2": 28.9}, "ground_state": {"method": "r²SCAN", "program": "dft", "energy_above_hull_meV_per_atom": 55, "magnetic_order": "none"}, "notes_on_the_results": {"notes": ["The plasma frequency is 4.85 eV in the ab plane and 2.89 along c, with a root mean square of 4.30. On their own k-mesh, these sums have 0.55 states per eV and atom at the Fermi level.", "The resistivity times λ is 12.3 × 10⁻¹⁶ Ω m² in the ab plane and 28.9 along c, with a harmonic mean of 15.2."]}, "run_times": {"this_property": ["r²SCAN single point with band energies (10 atoms, 196 k-points, bands at 40 k-points): 30 s on 4 vCPUs (AMD EPYC).", "r²SCAN single point with band energies, 6 runs (10 atoms, 196 k-points): from 15 s (bands at 98 k-points) to 46 s (bands at 320 k-points) on 16 vCPUs (AMD EPYC), summing to 3.3 min.", "BoltzTraP2, band interpolation and Boltzmann transport, 4 runs (10 atoms, 6 bands): from 4 s (40 irreducible k-points) to 7 s (594 irreducible k-points) on 4 vCPUs (AMD EPYC), summing to 22 s.", "Together these used 57 vCPU-minutes."]}}